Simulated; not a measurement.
{"formula": "BiMgS2Br", "space_group": "C2/m", "property": "refractive index and optical absorption", "method": {"name": "r²SCAN by independent particles, moved to HSE06's gap, without excitons, local fields, phonons or spin–orbit coupling", "program": "dft", "known_error": "In our tests on 54 crystals with direct gaps over 1.2 eV, it missed the refractive index measured below the gap by 3% on average, while Abbe numbers were about a quarter too high, and absorption near the edge was often only half the measured."}, "notes": ["If p, d or f levels of Bi form a band edge, spin–orbit coupling mixes them, which can shrink the spread between polarisations.", "The onsets share the error of HSE06's gap. In our tests on 56 compounds of Tl, Pb or Bi, HSE06 without spin–orbit coupling missed the measured gap by 0.5 eV on average, and was usually too wide.", "Coordinates of k are in the reciprocal axes of the conventional cell.", "The remaining notes are on the crystal's structure and ground state.", "Without spin–orbit coupling, the gap in r²SCAN of a compound of Pb, Bi or Po can be far wider than the real one, as it is in PbTe and Bi₂Te₃.", "With spin–orbit coupling a gap in r²SCAN is usually too narrow, so it needn't be nearer the real one than the gap without."], "caution": "Some of these results are doubtful; see the notes after them.", "structure": {"cell": {"a": 12.755, "b": 3.929, "c": 9.615, "beta": 91.4}, "sites": [["Bi", "4i", 0.2886, 0, 0.1961], ["Mg", "2a", 0, 0, 0], ["Mg", "2c", 0, 0, 0.5], ["S", "4i", 0.0718, 0, 0.755], ["S", "4i", 0.3625, 0, 0.9475], ["Br", "4i", 0.3666, 0, 0.5636]], "relaxed_in": "r²SCAN", "starting_structure": "a calculated one, made by putting other elements into a structure from the Materials Project or the Crystallography Open Database and relaxing it with the learned potential PET-OMat"}, "values": {"refractive_index_at_long_wavelengths": 2.58, "electronic_permittivity": 6.66, "refractive_index_at_589_nm": 2.78, "refractive_index_at_589_nm_by_polarisation": {"at 36° from c": 2.59, "at 37° from a": 2.84, "along b": 2.89}, "birefringence_at_long_wavelengths": 0.22, "birefringence_at_589_nm": 0.299, "abbe_number": 10, "onset_of_direct_absorption_at_1_per_μm_eV": 3.16, "onset_above_band_gap_eV": 0.14, "onset_of_direct_absorption_at_10_per_μm_eV": 3.52, "direct_absorption_at_589_nm_per_μm": 0, "efficiency_of_an_ideal_solar_cell_0.5_μm_thick_by_direct_absorption_percent": 2.9}, "ground_state": {"method": "r²SCAN", "program": "dft", "energy_above_hull_meV_per_atom": 0, "magnetic_order": "none"}, "notes_on_the_results": {"notes": ["Every transition is moved up by 0.41 eV, which makes the least direct gap 3.13 eV, as in HSE06. The band gap in HSE06 is 3.02 eV, and without phonons nothing is absorbed between the two.", "The transition across r²SCAN's least direct gap, at a point near k = (0.67, 0, 0), is allowed: its Kane energy 2|p|²/m is 1.35 eV, as a mean over polarisations.", "Some polarisation reaches 1 per μm at 3.13 eV, and at 3.40 eV all of them do, a spread of 0.27 eV. The first polarisation lies at 32° from a and the last along b, 90° apart.", "Up to 10 eV, the mean ε₂, smoothed by 0.1 eV, has peaks of 17 at 4.8 eV and 5.6 at 9.0 eV.", "Sunlight (AM1.5G) offers 1.7 mA/cm² above the band gap of 3.02 eV, of which a film 500 nm thick on a mirror, with no reflection at its front, absorbs 1.2 by direct transitions. With only the radiative loss of a perfect absorber with that gap, a film's efficiency would be 2.9%.", "Spin–orbit coupling, which is left out, narrows the least direct gap by 0.55 eV, and may move the onsets by as much. The Abbe number would be lower, with the edge so near to blue light. A solar cell's efficiency could be far from this one."]}, "run_times": {"this_property": ["HSE06 single point with band energies (10 atoms, 48 k-points, bands at 5 k-points): 16 s on 16 vCPUs (Intel Xeon).", "r²SCAN single point with independent-particle optics (10 atoms, 80 k-points, 40-point k-mesh for the optics, 89 bands, k·p interpolation between the k-points): 70 s on 4 vCPUs (Intel Xeon).", "r²SCAN single point with independent-particle optics (10 atoms, 80 k-points, 1 k-point for the optics, 21 empty bands): 10 s on 4 vCPUs (Intel Xeon).", "Together these used 9.6 vCPU-minutes."]}}